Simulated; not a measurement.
{"formula": "C5H5ClCuN2O3", "space_group": "C2/c", "property": "lattice thermal conductivity", "of": {"temperature_K": 600}, "method": {"name": "the phonons' Boltzmann equation with three-phonon, four-phonon and isotope scattering but none by spins, and wave-like tunnelling between branches, on forces from r²SCAN+rVV10", "program": "The DFT code, phono3py 4.13 and FourPhonon 1.3, with our own scripts for the force constants", "known_error": "In our tests near 300 K, some in PBEsol, crystals that were too anharmonic for this method or had imaginary modes came out at 0.3 to 4 times the measured value."}, "notes": ["The forces are those of the antiferromagnetic state that was calculated, at 0 K. Heat that the spins carry is left out, and so is their scattering of phonons. That scattering would lower the lattice's part, above all where the spins are disordered. In our test at 300 K, MnF₂, MnO and MnTe, and NiO and Fe₂O₃ with a U, came out at 0.7 to 1.4 times their measured conductivities, but Cr₂O₃ at 3.4 times.", "Wavevectors q are in the reciprocal axes of the conventional cell.", "The remaining notes are on the crystal's structure and ground state.", "r²SCAN binds monovalent Cu in oxides too weakly against divalent Cu and the metal, by about 0.1 eV for each Cu atom in our test against measurement. So it makes Cu₂O unstable against CuO and Cu, though the real one is stable. r²SCAN binds monovalent Cu in halides too weakly against divalent Cu and the metal, by 0.3 to 0.5 eV for each Cu atom in our tests against measurement. So it makes the real CuCl, CuBr and CuI unstable, and halides with less Cu too stable.", "Without a U, the gap in r²SCAN+rVV10 of a compound with moments on an open d shell can be several times too narrow.", "r²SCAN+rVV10 can choose the wrong magnetic order, or give one to a crystal that really has none."], "caution": "Some of these results are doubtful; see the notes after them.", "values": {"conductivity_W_per_m_K": null}, "structure": {"cell": {"a": 17.973, "b": 6.124, "c": 13.295, "beta": 104.48}, "sites": [["Cu", "8f", 0.1168, 0.0653, 0.1432], ["C", "8f", 0.0838, 0.2027, 0.9203], ["C", "8f", 0.0896, 0.1714, 0.8193], ["C", "8f", 0.1373, 0.1355, 0.4642], ["C", "8f", 0.1395, 0.1718, 0.3619], ["C", "8f", 0.1691, 0.2921, 0.5509], ["O", "8f", 0.1624, 0.2289, 0.64], ["O", "8f", 0.2002, 0.4622, 0.5327], ["O", "8f", 0.2321, 0.2052, 0.1719], ["N", "8f", 0.1087, 0.0494, 0.9919], ["N", "8f", 0.1165, 0.0166, 0.2907], ["H", "8f", 0.0598, 0.35, 0.9444], ["H", "8f", 0.0738, 0.299, 0.7611], ["H", "8f", 0.1609, 0.3241, 0.3385], ["H", "8f", 0.227, 0.3404, 0.131], ["H", "8f", 0.2333, 0.2683, 0.76], ["Cl", "8f", 0.0377, 0.3508, 0.1321]], "relaxed_in": "r²SCAN+rVV10", "starting_structure": "a measured one from the Crystallography Open Database"}, "ground_state": {"method": "r²SCAN+rVV10", "program": "dft", "energy_above_hull_meV_per_atom": 198, "magnetic_order": "antiferromagnetic", "kind_of_order_is_decided_in_this_method": false}, "notes_on_the_results": {"notes": ["The conductivity isn't settled, since the calculation gives its phonons a mean width of 19.1% of their frequencies, counting none as over 100%, which is too wide for the method, whose limit is 8%. That width may be the method's error, since the crystal has stiff bonds, with phonons up to 3550 cm⁻¹, and where such bonds swing, as in a molecular ion, this method can overstate four-phonon scattering. Without four-phonon scattering, whose calculated rates are unsure once they are so high, the mean width would be 4.3%. The fitted force constants give no imaginary phonon.", "Much of the heat would pass by tunnelling between modes, which this method overestimates in a crystal of weakly bound layers, chains or molecules. The solution itself came to 1.57 W/(m K), as a mean over directions. That and the figures below may be far off, and count as no values. In our tests, crystals that were too anharmonic mostly came out at 0.4 to 0.9 times their measured conductivities, but CuI at 4 times. The force constants were fitted to the forces in 70 randomly displaced supercells, with Born charges found by perturbation theory with PBEsol+U, on the crystal as relaxed in that, with a U of 7 eV on Cu.", "By direction, the solution came to 0.69 W/(m K) along a, 1.91 along b and 2.15 along c, and its principal values are 0.64, 1.91 and 2.16. The lowest lies 5° from the normal to b and c. The lowest isn't settled, since much of it is tunnelling between modes, which this method overestimates across weakly bound layers or chains. The middle principal value, 1.91, may be too high, since 91% of it is tunnelling between modes, which this method overestimates across weakly bound chains or molecules.", "The heat capacity is 2.74 MJ/(m³ K). In displacements as large as classical thermal motion's, the cubic forces are 18% of the harmonic ones. The strongest bonds set that figure, which says little of a loosely held atom. Over all the modes, most of which carry little heat, the phonons' widths are on average 19.1% of their frequencies, and would be 4.3% without four-phonon scattering. Four-phonon collisions make 46% of the scattering of those that carry the heat.", "Half of the heat is carried by phonons below 58 cm⁻¹, and nine tenths below 240, in a spectrum that reaches 3550 and whose widest gap runs from 1682 to 3149. Half is carried by free paths of over 2.9 nm, in modes that hold 0.79% of the heat capacity. Half is carried by phonons that are faster than 2.1 km/s, and half by those that live longer than 1.0 ps. These medians follow whichever modes still carry the heat, so more scattering can raise them.", "By frequency, in steps of 50 cm⁻¹ from zero, the shares of the heat are 47, 31, 4, 6, 1 and 8%, with 2% above 300. By branch, counted from the lowest at each wavevector, the first 6 carry 13, 21, 9, 3, 3 and 2%, and the other 198 together 48%.", "These are the 8 modes with the largest shares of the heat on this mesh of 90 wavevectors, each with its number of equivalent wavevectors, its frequency, speed and lifetime, and their joint share: branch 2 at q = (1/3, 0, 0), ×2, 10 cm⁻¹, 1.5 km/s, 30 ps, 3.7%; branch 7 at q = (0, 0, 1/3), ×2, 69 cm⁻¹, 7.3 km/s, 0.77 ps, 3.5%; branch 2 at q = (1/3, 0, −1/3), ×2, 19 cm⁻¹, 2.4 km/s, 6.7 ps, 3.0%; branch 2 at q = (0, 0, 1/3), ×2, 20 cm⁻¹, 2.1 km/s, 6.9 ps, 2.7%; branch 8 at q = (1/3, 0, −1/3), ×2, 69 cm⁻¹, 7.0 km/s, 0.61 ps, 2.5%; branch 3 at q = (1/3, 0, 0), ×2, 20 cm⁻¹, 3.1 km/s, 3.8 ps, 2.0%; branch 2 at q = (1/3, 1/5, 0), ×4, 23 cm⁻¹, 1.8 km/s, 3.4 ps, 2.0%; branch 3 at q = (1/3, 1/5, 0), ×4, 41 cm⁻¹, 2.8 km/s, 1.4 ps, 1.9%. The modes nearest Γ also stand for the longer waves that the mesh misses, so their shares, and those of the lowest frequencies, depend on the mesh. The four-phonon rates are sampled at random, so the lifetime and share of a mode that is scattered mostly that way can be far off.", "It would be 24% higher without four-phonon scattering, the same with one isotope of each element, and the same by relaxation times. Tunnelling between modes gives 82% of it, or 1.3 W/(m K), which is left out of the shares of the heat above. Our own correction for the longest sound waves, which phono3py's mesh samples poorly, gives 2% of the conductivity. In grains of 100 nm, whose walls scatter every phonon, it is 1.55 W/(m K), or 99% as much. That includes 1.3 W/(m K) of tunnelling, which was calculated again with the walls' scattering added to the modes' widths. Of the heat in those grains, tunnelling aside, half is carried below 65 cm⁻¹ and nine tenths below 254, and the lowest three branches carry 42%. Tunnelling isn't calculated again for the mean values without four-phonon scattering and with one isotope of each element, but is held at 1.3 W/(m K).", "By the fitted force constants, the lowest optical mode at Γ is 38 cm⁻¹, with 33% of its kinetic energy on Cu, 21% on O, 19% on C, 14% on Cl and 11% on N; and the lowest mode of the waves that double the cell, at the zone-boundary point q = (1, 0, 0), is 18 cm⁻¹, moving the atoms mostly along b, with 27% of its kinetic energy on Cu, 26% on C, 19% on O, 15% on Cl and 12% on N. Under 40 cm⁻¹ the fit can be off by tens of cm⁻¹, and can hide a weak instability. A mode can be low because its atoms are heavy, so these shares needn't show which atom is held most loosely.", "At 600 K its phonons are strongly damped. Heat then also shifts their frequencies, which is left out, and can change the value by a third or more. The widths and the four-phonon share may be too high, and the conductivity too low, since the crystal has stiff bonds, with phonons up to 3550 cm⁻¹, and where such bonds swing, as in a molecular ion, this method can overstate four-phonon scattering. Hydrogen's zero-point motion is large, and its effect on the force constants is left out. In our test, r²SCAN gave LiH 1.5 times its measured conductivity, and NaH 3 times a pressed pellet's.", "In its harmonic spectrum, by frozen waves, a mode at Γ or on the zone's boundary is too soft, beside the calculation's noise, to be sure of its frequency or that it's real.", "The remaining notes are on the crystal's structure and ground state.", "Its volume ends 6% smaller than in the measured structure from which it began. The calculation leaves out thermal and zero-point expansion.", "The magnetic order is undecided, since the lowest states are too close to rank with confidence.", "The gap depends on the order: in r²SCAN+rVV10 and on the same k-points, another state, with a net moment of 0.5 μB per formula unit, has a gap that is 0.06 eV narrower."]}, "run_times": {"this_property": ["Drawing of randomly displaced supercells: 16 s on 4 vCPUs (AMD EPYC).", "r²SCAN+rVV10 single point, 74 runs (spin-polarised): from 28 s (204 atoms, 4 k-points) to 9.9 min (340 atoms, 2×2×2 k-mesh) on 16 vCPUs, summing to 2.0 h.", "PBEsol+U single point, 2 runs (68 atoms, 16 k-points, spin-polarised): 13 to 15 s each on 16 vCPUs (AMD EPYC).", "PBEsol+U search for the lowest filling of the orbitals (68 atoms, 9 k-points, spin-polarised, light settings): 26 s on 16 vCPUs (AMD EPYC).", "PBEsol+U relaxation, 2 runs (68 atoms, spin-polarised): 40 s (60 k-points, 2 steps) and 64 s (16 k-points, 10 steps) on 16 vCPUs (AMD EPYC).", "PBEsol+U single point with band energies, 2 runs (68 atoms, 60 k-points, spin-polarised): 49 s (bands at 29 k-points) and 71 s (bands at 51 k-points) on 16 vCPUs (AMD EPYC).", "PBEsol+U DFPT permittivity and Born charges with their ground state (68 atoms, 24 k-points, further k-points of its own for the field's response, spin-polarised): 3.2 min on 16 vCPUs (AMD EPYC).", "phono3py and FourPhonon, phonon Boltzmann transport with three-phonon scattering and randomly sampled four-phonon processes, after a fit of force constants to given forces (68 atoms, 90 three-phonon q-points): 52 min on 32 vCPUs (AMD EPYC).", "Together these used 61 vCPU-hours."]}}